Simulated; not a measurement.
{"formula": "KCoMnS3", "space_group": "P2_1/m", "property": "Bader charges", "method": {"name": "r²SCAN, with Bader's analysis of the density", "program": "our DFT code", "known_error": "In our tests on over 100 crystals, our DFT code's and VASP's mean charges of an element differed by 0.01 e in the median, and by about 0.3 e at most, in perchlorates, where our DFT code's match a calculation with all the electrons."}, "notes": ["Sites are numbered by element in the order of the structure's list, and are given only where an element's atoms differ by 0.05 e or more.", "A Bader charge is not an oxidation state: in a salt it's usually smaller, and in an alloy it also counts how the atoms share the space.", "Our own script averages the atoms' charges, and gives any maximum of the density on a bond between two like atoms of a non-metal or metalloid to those atoms.", "The remaining notes are on the crystal's structure and ground state.", "r²SCAN's large moments can open a gap in a chalcogenide or pnictide of Fe, Co or Ni that is really a metal, as FeSe is, though a real gap may also be over twice as wide.", "r²SCAN can choose the wrong magnetic order, or give one to a crystal that really has none."], "caution": "The crystal's structure or ground state is in some doubt; see the notes after the results.", "values": {"mean_charges_e": {"K": 0.83, "Co": 0.82, "Mn": 1.31, "S": -0.99}, "charges_of_unlike_sites_e": {"S1": -1.01, "S2": -1.04, "S3": -0.92}, "mean_basin_volumes_Å3": {"K": 20.8, "Co": 11.8, "Mn": 11.0, "S": 28.7}}, "structure": {"cell": {"a": 8.407, "b": 3.556, "c": 9.391, "beta": 106.64}, "sites": [["K", "2e", 0.1931, 0.25, 0.221], ["Co", "2e", 0.0887, 0.25, 0.6037], ["Mn", "2e", 0.6435, 0.25, 0.1193], ["S", "2e", 0.1575, 0.25, 0.8548], ["S", "2e", 0.5288, 0.25, 0.8436], ["S", "2e", 0.8142, 0.25, 0.4943]], "relaxed_in": "r²SCAN", "starting_structure": "a calculated one from the Alexandria database"}, "ground_state": {"method": "r²SCAN", "program": "our DFT code", "energy_above_hull_meV_per_atom": 48, "magnetic_order": "antiferromagnetic"}, "notes_on_the_results": {"notes": ["The basins leave out 4% of the cell, where the density is under 0.001 electrons per bohr³.", "The remaining notes are on the crystal's structure and ground state.", "The crystal's relaxation moved far from the starting structure."]}, "run_times": {"this_property": ["Our DFT code, r²SCAN single point with Bader charges (24 atoms, 84 k-points, spin-polarised): 53 s on 16 vCPUs (Intel Xeon)."]}}